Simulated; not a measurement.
{"formula": "BaMn2(PO4)2", "space_group": "I4_1/acd", "property": "relaxed structure and formation energy", "method": {"name": "r²SCAN+U (U = 1.7 eV on Mn)", "program": "dft", "known_error": "On oxides and halides with a U in our tests, it missed measured formation enthalpies by 0.03 eV per atom and volumes by 1% on average. Its competing phases and elements may have used any of our builds. Put on one zero, their energies agreed within 0.13 meV per atom in nine of ten, but about one magnetic run in fifty ended in another state."}, "notes": ["A learned potential took the relaxation's first steps, and DFT finished it. No distortion of lower symmetry was looked for, except any that an order of spins or orbitals brings, so the crystal may be unstable against one.", "The hull is built from a list of measured and predicted phases of these elements, in the same method. Most of those were relaxed by a learned potential and then loosely by DFT, which in a few left the potential's cell as it was.", "The energies of the metals with a U, and of O₂, F₂ and Cl₂, each have a shift that is fitted to measured formation enthalpies.", "A label such as O1 counts that element's sites, in the structure's order.", "The formation energy is relative to bcc Ba, Mn's fitted energy, black P (measured enthalpies usually start from red P or else from white P, which lies higher) and O₂'s fitted energy.", "In our tests on oxides of divalent Mn or Ni, the gap in r²SCAN with a U was mostly too narrow, by up to 1.8 eV.", "r²SCAN+U can choose the wrong magnetic order, or give one to a crystal that really has none."], "structure": {"origin_choice": 2, "cell": {"a": 12.261, "c": 8.467}, "sites": [["Ba", "8a", 0, 0.25, 0.375], ["Mn", "16f", 0.1713, 0.4213, 0.125], ["P", "16e", 0.0737, 0, 0.25], ["O", "32g", -0.0002, 0.0819, 0.1625], ["O", "32g", 0.1463, 0.0652, 0.3671]], "relaxed_in": "r²SCAN+U (U = 1.7 eV on Mn)", "before_relaxation": {"source": "a calculated one from the Open Quantum Materials Database", "space_group": "I4_1/acd", "origin_choice": 2, "cell": {"a": 12.267, "c": 8.426}, "sites": [["Ba", "8a", 0, 0.25, 0.375], ["Mn", "16f", 0.1692, 0.4192, 0.125], ["P", "16e", 0.0754, 0, 0.25], ["O", "32g", 0.0015, 0.082, 0.1602], ["O", "32g", 0.1481, 0.067, 0.3668]]}}, "values": {"formation_energy_eV_per_atom": -2.705, "energy_above_hull_meV_per_atom": 0, "band_gap_eV": 4.37, "gap_is_direct": true, "least_direct_gap_eV": 4.37, "density_g_per_cm3": 4.56, "volume_Å3_per_atom": 12.24, "magnetic_order": "antiferromagnetic", "kind_of_order_is_decided_in_this_method": true, "net_moment_μB_per_formula_unit": 0.0, "dimensions_of_bonding": 3, "is_polar": false, "nearest_neighbours_Å": {"P–O": 1.54, "Mn–O": 2.12, "Ba–O": 2.74}, "neighbours": {"Ba": "12 O (4 at 2.74, 4 at 2.89 and 4 at 3.19 Å) [distorted BaO₁₂ cuboctahedron]", "Mn": "6 O (2 at 2.12, 2 at 2.21 and 2 at 2.24 Å) and 2 Mn at 2.86 Å [MnO₆ octahedron, angles 82 to 99°]", "P": "4 O (2 at 1.54 and 2 at 1.55 Å)", "O1": "1 P at 1.54 Å, 1 Mn at 2.12 Å (P–O–Mn 130°) and 2 Ba at 2.74 and 3.19 Å", "O2": "1 P at 1.55 Å, 2 Mn at 2.21 and 2.24 Å and 1 Ba at 2.89 Å"}, "shortest_distances_of_other_pairs_Å": {"Ba–P": 3.37, "Ba–Mn": 3.65}, "lowest_mixture_of_other_formulas": [{"formula": "Mn3(PO4)2", "space_group": "P2_1/c", "share_of_atoms": 0.5, "formation_energy_eV_per_atom": -2.431, "structure_is_from": "the Materials Project"}, {"formula": "Ba2Mn(PO4)2", "space_group": "P2_1/c", "share_of_atoms": 0.5, "formation_energy_eV_per_atom": -2.975, "structure_is_from": "the Materials Project"}], "energy_above_that_mixture_meV_per_atom": -1}, "notes_on_the_results": {"notes": ["Through its 12 O, Ba shares faces with 2 Ba and 4 Mn, edges with 4 P, and corners with 4 Mn and 4 P. Through its 6 O, Mn shares faces with 2 Ba, edges with 2 Mn, and corners with 2 Ba and 6 P. Through its 4 O, P shares edges with 2 Ba, and corners with 2 Ba and 6 Mn.", "Another structure of this formula, one from our own calculations in space group R-3, lies 4 meV per atom below the crystal, which counts as a tie, and its volume is about 4% larger.", "Occupations of the d shells' natural orbitals, out of 1 for each spin, with U = 1.7 eV on Mn: Mn, majority 1.00 × 2, 0.99 × 3 and minority 0.09, 0.08, 0.03 × 3.", "The band gap is direct, at Γ."]}, "run_times": {"relaxation_and_ground_state": ["The learned potential PET-OMat, first guess at the structure, which DFT may not use (52 atoms): 12 s on 4 vCPUs (AMD EPYC).", "r²SCAN+U single point, 30 runs (spin-polarised): from 14 s (52 atoms, 3×3×3 k-mesh, light settings) to 84 s (104 atoms, 12 k-points, light settings) on 16 vCPUs (Intel Xeon), summing to 19 min.", "r²SCAN+U relaxation, 2 runs (52 atoms, 3×3×3 k-mesh, spin-polarised): 37 s (6 steps) and 43 s (5 steps) on 16 vCPUs (Intel Xeon).", "r²SCAN+U single point with band energies, 2 runs (52 atoms, 81 k-points, spin-polarised): 38 s (bands at 4 k-points) and 2.2 min (bands at 32 k-points) on 16 vCPUs (Intel Xeon).", "Together these used 6.2 vCPU-hours."]}}